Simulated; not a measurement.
{"material": "amorphous Hf₇₆La₁₉Si₅ oxide", "family": "amorphous high-κ oxides", "design": {"base": "Hf", "second": "La", "second_percent": 19, "third": "Si", "third_percent": 5, "fourth": null, "fourth_percent": 0, "nitrogen": 0}, "nominal_atomic_percent": {"Hf": 26.16, "La": 6.54, "O": 65.58, "Si": 1.72}, "method": "One cell of this glass, which learned potentials quenched from the melt and DFT then relaxed. One cell's values scatter about the glass's. Springs kept the hot anions from pairing. So fast a quench leaves more disorder than a real glass has, and the composition may really crystallise or unmix. VASP then calculated the cells in r²SCAN+rVV10 at one k-point, without spin. A cell counts as relaxed if no force is over 0.15 eV/Å. A learned potential proposes how the ions follow a strain or a field, and directions in which it slides are pinned. That can leave one cell's modulus a fifth too high. The moduli are Voigt's averages, an upper bound. Neighbours are counted within 1.32 times the cation's usual distance to its three nearest anions, and their means are over the cations. The mean bond length averages each kind of bond's median. The formation energy is from the elements' crystals and molecules, whose runs had their own cutoff and k-meshes, with no correction. The electrons' responses are plain r²SCAN's. The spectrum is of independent electrons on a finer mesh, with the empty bands raised by HSE06's shift. Tauc's line is fitted where α is 30,000 to 200,000 per cm, and no gap is given where it ends well below the cells' lowest transitions. The index is at 633 nm, from ε∞ in a finite field, with that spectrum's dispersion.", "check_against_measurements": {"summary": "Against measurements on dense films and bulk glasses of oxides and oxynitrides, this method's mean error, and its root-mean-square error in a change, were: density 1% low and 5% (45 cases); Young's modulus 18% low and 21% (29 cases); index 1% high and 3% (34 cases); dielectric constant κ 3% low and 37% (76 cases); Tauc gap 13% low and 23% (31 cases, and 1 with no value). Over amorphous materials of all sorts, they were 1% high and 2% for 50 bond lengths, and 1% high and 13% for 53 coordination numbers. No formation energy or thermal conductivity was compared.", "properties": {"density": {"bar": "met", "least_change_taken_as_resolved": "12%"}, "Young's modulus": {"bar": "missed, with an error in a change of 21% (23% among films), against a bar of 11% and 64% for predicting no change", "least_change_taken_as_resolved": "26%"}, "refractive index": {"bar": "missed, with an error in a change of 4.1% among films, against a bar of 3.5% and 19% for predicting no change", "least_change_taken_as_resolved": "7%"}, "dielectric constant κ": {"bar": "missed, with an error in a change of 37% (45% among films), against a bar of 15% and 90% for predicting no change", "least_change_taken_as_resolved": "57%"}, "Tauc gap": {"bar": "missed, with an error in a change of 23%, against a bar of 9% and 39% for predicting no change", "least_change_taken_as_resolved": "26%"}, "mean bond length": {"bar": "missed, with an error in a change of 2.7% among films, against a bar of 2% and 22% for predicting no change", "least_change_taken_as_resolved": "4%"}, "mean coordination number": {"bar": "missed, with an error in a change of 13% (15% among films), against a bar of 10% and 69% for predicting no change", "least_change_taken_as_resolved": "17%"}}}, "atoms_in_the_cell": {"Hf": 26, "La": 6, "O": 65, "Si": 2}, "density_g_per_cm3": 8.512, "youngs_modulus_gpa": 112.97, "mean_coordination": 6.324, "mean_bond_length_angstrom": 2.164, "formation_energy_ev_per_atom": -3.694, "static_dielectric_constant": 24.693, "refractive_index": 2.058, "tauc_gap_ev": 5.628, "bulk_modulus_gpa": 113.121, "shear_modulus_gpa": 42.357, "electronic_dielectric_constant": 4.119, "hse06_gap_between_levels_at_gamma_ev": 5.102, "failures": [], "structure_from_the_learned_potential": {"cubic_cell_side_angstrom": 10.916, "positions_angstrom": {"Hf": [[3.372, 10.752, 1.951], [2.014, 6.696, 6.203], [5.498, 0.074, 9.764], [8.492, 9.779, 0.033], [10.839, 9.16, 8.03], [10.19, 4.525, 4.678], [4.061, 8.203, 3.874], [2.081, 6.42, 9.714], [9.835, 1.479, 5.976], [9.484, 7.494, 2.342], [3.571, 0.761, 5.356], [3.224, 2.862, 2.769], [1.893, 6.113, 2.529], [6.473, 10.193, 5.212], [4.586, 7.625, 0.258], [9.192, 4.528, 1.445], [7.786, 7.155, 5.094], [2.176, 3.553, 5.732], [0.757, 8.937, 0.219], [7.22, 8.63, 8.0], [5.133, 5.756, 6.577], [6.28, 4.614, 2.814], [3.681, 9.15, 7.656], [1.15, 3.616, 10.652], [8.299, 1.512, 3.241], [0.032, 1.206, 1.628]], "La": [[5.228, 3.984, 10.23], [2.21, 0.984, 9.085], [0.696, 9.517, 4.483], [6.724, 2.897, 6.037], [8.666, 2.077, 9.788], [9.725, 5.724, 8.244]], "O": [[0.317, 2.791, 5.314], [4.971, 9.138, 1.906], [4.065, 6.043, 10.07], [0.351, 7.519, 9.635], [5.605, 9.385, 6.947], [7.553, 10.44, 9.076], [6.991, 10.74, 3.157], [6.209, 6.38, 0.652], [7.967, 5.905, 3.131], [0.203, 1.784, 10.436], [10.67, 10.725, 6.722], [2.388, 0.932, 3.63], [1.419, 10.71, 1.079], [5.083, 8.757, 9.498], [1.486, 2.672, 1.621], [4.529, 4.199, 1.952], [2.95, 3.056, 10.016], [1.798, 9.646, 8.79], [5.517, 0.987, 5.904], [9.975, 9.245, 1.338], [2.456, 1.869, 6.769], [2.615, 8.037, 0.117], [6.275, 1.936, 9.728], [2.806, 7.293, 8.036], [3.843, 0.054, 10.873], [3.2, 5.017, 6.609], [6.603, 10.507, 0.588], [8.944, 6.441, 0.612], [9.927, 4.056, 10.605], [2.543, 9.267, 3.071], [7.641, 5.415, 9.495], [6.21, 8.17, 4.234], [7.336, 3.959, 1.138], [1.708, 5.346, 0.646], [2.029, 4.454, 3.739], [0.579, 8.044, 6.496], [10.23, 9.995, 9.862], [4.425, 1.477, 2.099], [0.664, 5.166, 6.063], [9.716, 2.827, 2.342], [8.941, 0.781, 0.994], [3.823, 2.834, 4.738], [8.06, 0.75, 5.218], [1.982, 7.228, 4.287], [9.191, 7.947, 8.007], [10.501, 5.495, 2.861], [3.807, 6.846, 2.324], [4.006, 7.466, 5.842], [5.967, 5.182, 4.889], [2.677, 9.968, 6.095], [5.642, 4.21, 7.677], [4.599, 10.195, 4.255], [8.943, 5.554, 5.864], [1.019, 4.88, 8.974], [10.223, 0.561, 3.526], [6.721, 2.821, 3.493], [9.482, 7.996, 4.224], [8.858, 3.004, 4.768], [7.924, 9.013, 6.072], [6.76, 6.87, 7.001], [9.001, 2.398, 7.509], [7.618, 8.039, 10.058], [0.602, 7.576, 1.855], [4.173, 0.145, 8.247], [7.675, 8.604, 1.771]], "Si": [[7.552, 6.523, 10.654], [6.514, 9.703, 2.012]]}}, "structure_relaxed_by_dft": {"cubic_cell_side_angstrom": 10.863, "positions_angstrom": {"Hf": [[3.365, 10.697, 1.95], [1.993, 6.657, 6.194], [5.469, 0.071, 9.699], [8.445, 9.729, 0.051], [10.756, 9.114, 7.995], [10.146, 4.503, 4.619], [4.043, 8.161, 3.882], [2.069, 6.377, 9.687], [9.798, 1.449, 5.859], [9.47, 7.455, 2.325], [3.546, 0.75, 5.354], [3.218, 2.849, 2.77], [1.898, 6.085, 2.52], [6.45, 10.162, 5.187], [4.573, 7.58, 0.28], [9.154, 4.501, 1.398], [7.764, 7.122, 5.074], [2.155, 3.536, 5.729], [0.777, 8.91, 0.195], [7.167, 8.59, 7.975], [5.112, 5.734, 6.537], [6.232, 4.669, 2.748], [3.676, 9.079, 7.624], [1.154, 3.584, 10.597], [8.213, 1.534, 3.165], [0.044, 1.197, 1.659]], "La": [[5.227, 3.951, 10.146], [2.179, 0.956, 9.032], [0.686, 9.451, 4.465], [6.709, 2.889, 5.968], [8.652, 2.004, 9.681], [9.674, 5.657, 8.213]], "O": [[0.316, 2.785, 5.251], [4.934, 9.09, 1.913], [4.065, 6.019, 10.019], [0.337, 7.463, 9.601], [5.583, 9.354, 6.905], [7.525, 10.4, 9.037], [6.927, 10.707, 3.137], [6.187, 6.323, 0.747], [7.964, 5.885, 3.103], [0.195, 1.762, 10.41], [10.613, 10.67, 6.688], [2.365, 0.923, 3.611], [1.422, 10.659, 1.083], [5.05, 8.709, 9.417], [1.49, 2.661, 1.618], [4.473, 4.196, 1.927], [2.943, 3.021, 9.952], [1.759, 9.561, 8.814], [5.486, 0.99, 5.889], [9.946, 9.215, 1.323], [2.385, 1.838, 6.751], [2.621, 7.995, 0.139], [6.269, 1.917, 9.668], [2.775, 7.255, 8.014], [3.819, 0.047, 10.81], [3.19, 5.0, 6.588], [6.548, 10.431, 0.579], [8.918, 6.423, 0.588], [9.88, 4.043, 10.488], [2.531, 9.207, 3.052], [7.548, 5.389, 9.46], [6.193, 8.144, 4.202], [7.303, 3.932, 1.106], [1.706, 5.311, 0.645], [2.01, 4.426, 3.729], [0.537, 7.974, 6.481], [10.162, 9.985, 9.806], [4.434, 1.463, 2.115], [0.645, 5.137, 6.037], [9.7, 2.827, 2.31], [8.865, 0.778, 1.049], [3.796, 2.806, 4.745], [7.988, 0.772, 5.165], [2.016, 7.178, 4.281], [9.121, 7.895, 8.028], [10.477, 5.475, 2.808], [3.83, 6.8, 2.322], [4.001, 7.452, 5.867], [5.924, 5.203, 4.824], [2.635, 9.889, 6.071], [5.626, 4.19, 7.631], [4.561, 10.148, 4.245], [8.893, 5.516, 5.829], [1.041, 4.84, 8.903], [10.16, 0.587, 3.575], [6.67, 2.862, 3.442], [9.464, 7.956, 4.211], [8.814, 2.995, 4.686], [7.909, 8.985, 6.053], [6.73, 6.844, 6.97], [8.98, 2.399, 7.422], [7.505, 8.008, 10.047], [0.634, 7.568, 1.866], [4.141, 0.15, 8.18], [7.658, 8.567, 1.788]], "Si": [[7.495, 6.488, 10.628], [6.476, 9.644, 2.016]]}}, "run_times": ["melt and quench on the learned potential PET-MAD-S 1.6 (with VASP's single points, to correct its pressure), 6 runs (99 to 101 atoms): 4,861 to 7,745 s each on 4 vCPUs (AMD EPYC, Intel Xeon).", "r²SCAN+rVV10 relaxation in VASP, 6 runs (99 to 101 atoms): 442 to 1,545 s each on 16 vCPUs (AMD EPYC, Intel Xeon).", "r²SCAN response to a field in VASP, 4 runs (99 to 101 atoms): 1,704 to 5,478 s each on 16 vCPUs (AMD EPYC).", "r²SCAN+rVV10 force constants in VASP, 4 runs (99 to 101 atoms): 669 to 1,116 s each on 16 vCPUs (AMD EPYC, Intel Xeon).", "r²SCAN+rVV10 elastic constants in VASP, 6 runs (99 to 101 atoms): 1,174 to 3,517 s each on 16 vCPUs (AMD EPYC, Intel Xeon).", "HSE06 levels in VASP, 4 runs (99 to 101 atoms): 296 to 371 s each on 16 vCPUs (AMD EPYC).", "r²SCAN optical spectrum in VASP, 4 runs (99 to 101 atoms): 688 to 1,186 s each on 16 vCPUs (AMD EPYC).", "r²SCAN response to a field in VASP (again, by damped steps, as the Born charges had missed their sum rule) (101 atoms): 3,043 s on 16 vCPUs (Intel Xeon)."]}